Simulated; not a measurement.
{"formula": "Ba2LaGaSe5", "space_group": "P-1", "property": "large polarons", "method": {"name": "r²SCAN+rVV10, by Fröhlich's model and Feynman's solution of it, from the band masses, the Born charges and the vibrations at Γ, with the response to a field in r²SCAN", "program": "dft", "known_error": "In our tests on six simple semiconductors and halides, the electrons' coupling lay within 20% of the value that follows from measurements in five (listed by Devreese, arXiv:cond-mat/0004497) and was half of it in CuCl (whose measured phonon we took from memory), and holes, edges of d or f bands and compounds of Pb, Bi or Po weren't tested."}, "notes": ["Spin–orbit coupling is left out. Where an edge is made of the levels of Se, other than s levels, it can change that carrier's mass severalfold, and the other values change with the mass.", "Masses are in electron masses, at the polar phonons' energy from each band edge, and α is the Fröhlich coupling. The model leaves out short-range forces, which can trap a carrier whatever its α.", "Here k is in the reciprocal vectors of the cell that is given.", "The remaining notes are on the crystal's structure and ground state.", "The gap in r²SCAN+rVV10 is typically 20 to 30% too narrow, by our tests."], "caution": "The crystal's structure or ground state is in some doubt; see the notes after the results.", "values": {"electron_frohlich_coupling": 2.01, "electron_polaron_binding_meV": 44, "electron_polaron_mass_m_e": 0.92, "hole_frohlich_coupling": 2.4, "hole_polaron_binding_meV": 54, "hole_polaron_mass_m_e": 1.5, "mean_longitudinal_polar_phonon_meV": 21}, "structure": {"cell": {"a": 7.316, "b": 8.922, "c": 9.604, "alpha": 103.99, "beta": 102.88, "gamma": 107.94}, "sites": [["Ba", "2i", 0.1353, 0.4789, 0.2997], ["Ba", "2i", 0.1652, 0.9931, 0.298], ["La", "2i", 0.4962, 0.2338, 0.9959], ["Ga", "2i", 0.3006, 0.3687, 0.6837], ["Se", "2i", 0.0154, 0.7641, 0.51], ["Se", "2i", 0.1899, 0.9046, 0.9431], ["Se", "2i", 0.1958, 0.4018, 0.9154], ["Se", "2i", 0.479, 0.6437, 0.6794], ["Se", "2i", 0.488, 0.1878, 0.6737]], "relaxed_in": "r²SCAN+rVV10", "starting_structure": "a guess, made by putting other elements into another crystal's structure, and relaxing or resizing it with learned potentials"}, "ground_state": {"method": "r²SCAN+rVV10", "program": "dft", "energy_above_hull_meV_per_atom": 8, "magnetic_order": "none"}, "notes_on_the_results": {"notes": ["ε∞ is 5.64 and ε₀ is 12.5, and 1/ε∞ − 1/ε₀, as a mean over directions, is 0.0973. The longitudinal polar modes that screen most lie between 13 and 31 meV.", "Electrons, at the zone-boundary point k = (0.5, 0, −0.5): the conductivity mass is 0.60, and α uses ⟨√m⟩² = 0.65. Summed over the polar modes, α is 2.01, and with a mean phonon of 21 meV the length √(ħ/2mω) is 16.6 Å. The polaron is bound by 44.0 meV, and its mass is 0.92. By direction and band, the masses run from about 0.41 to 1.4 or more, so one mass stands for them only roughly.", "Holes, at Γ: the conductivity mass is 0.66, and α uses ⟨√m⟩² = 0.94. Summed over the polar modes, α is 2.40, and with a mean phonon of 22 meV the length √(ħ/2mω) is 13.7 Å. The polaron is bound by 53.5 meV, and its mass is 1.5. With the band's anisotropy, the coupling is taken to add to the polaron's mass as α = 3.58 would in a round band. By direction and band, the masses run from about 0.25 to 2.7 or more, so one mass stands for them only roughly.", "The remaining notes are on the crystal's structure and ground state.", "The crystal lies 8 meV per atom above another structure of this formula, one from OQMD in space group Pnma."]}, "run_times": {"this_property": ["r²SCAN+rVV10 finite-difference Γ-point phonons with their ground state (18 atoms, 36 k-points): 23 min on 16 vCPUs (Intel Xeon).", "r²SCAN DFPT permittivity and Born charges with their ground state (18 atoms, 36 k-points, further k-points of its own for the field's response): 2.6 min on 16 vCPUs (Intel Xeon).", "r²SCAN+rVV10 single point with band energies, 2 runs (18 atoms, 24 k-points, bands at 189 k-points): 63 s to 2.8 min each on 16 vCPUs (Intel Xeon).", "Together these used 7.8 vCPU-hours."]}}